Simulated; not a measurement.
{"formula": "Li3PuTi2S6", "space_group": "C2/m", "property": "Bader charges", "method": {"name": "r²SCAN, with Bader's analysis of the density", "program": "our DFT code", "known_error": "In our tests on over 100 crystals, our DFT code's and VASP's mean charges of an element differed by 0.01 e in the median, and by about 0.3 e at most, in perchlorates, where our DFT code's match a calculation with all the electrons."}, "notes": ["A Bader charge is not an oxidation state: in a salt it's usually smaller, and in an alloy it also counts how the atoms share the space.", "Our own script averages the atoms' charges, and gives any maximum of the density on a bond between two like atoms of a non-metal or metalloid to those atoms.", "Electrons between the atoms, as in an electride, count as an atom's unless the density has a maximum there.", "The values leave out spin–orbit coupling.", "The remaining notes are on the crystal's structure and ground state.", "A partly filled 5f shell has several states in r²SCAN, and a calculation can end in one that is up to 0.1 eV per atom above the lowest, with another gap and another ranking of the magnetic orders.", "r²SCAN puts the filled 5f levels of plutonium too high and the empty ones too low, which can close a gap.", "Without a U, r²SCAN can turn an insulating sulfide or selenide with moments into a metal, as r²SCAN did GaV₄S₈ in our tests, though most such metals had no gap in HSE06 either.", "r²SCAN can give a metal moments that are too large, or that the real one lacks, and can choose the wrong order."], "caution": "The crystal's structure or ground state is in some doubt; see the notes after the results.", "structure": {"cell": {"a": 6.35, "b": 11.139, "c": 6.468, "beta": 109.37}, "sites": [["Li", "2a", 0, 0, 0], ["Li", "4g", 0, 0.3335, 0], ["Pu", "2d", 0, 0.5, 0.5], ["Ti", "4h", 0, 0.1647, 0.5], ["S", "4i", 0.2229, 0, 0.7441], ["S", "8j", 0.2443, 0.1808, 0.2623]], "relaxed_in": "r²SCAN", "starting_structure": "a calculated one from the Alexandria database"}, "values": {"mean_charges_e": {"Li": 0.91, "Pu": 1.76, "Ti": 1.72, "S": -1.32}, "mean_basin_volumes_Å3": {"Li": 3.7, "Pu": 19.1, "Ti": 9.9, "S": 27.6}}, "ground_state": {"method": "r²SCAN", "program": "our DFT code", "energy_above_hull_meV_per_atom": 40, "magnetic_order": "antiferromagnetic", "kind_of_order_is_decided_in_this_method": false}, "notes_on_the_results": {"notes": ["The remaining notes are on the crystal's structure and ground state.", "The ground state's moments on plutonium are the spins alone, without the orbital moments that spin–orbit coupling brings. The real moments on plutonium, and their order, may be quite different, or they may vanish.", "The magnetic order is undecided, since the lowest states are too close to rank with confidence.", "Spin–orbit coupling takes the ground state's density of states at the Fermi level from 0.21 to 0.12 per eV per atom."]}, "run_times": {"this_property": ["Our DFT code, r²SCAN single point with Bader charges (24 atoms, 256 k-points, spin-polarised): 2.4 min on 16 vCPUs (Intel Xeon)."]}}